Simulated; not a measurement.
{"step": "H2O* + O* → 2 OH*", "face": "TaSi₂(10-12)", "about": "Part of a network of reactions for the thermal atomic layer deposition of TaSi2 on itself. The slab was cut from the crystal at rev-vdW-DF2's lattice (a = 4.800, c = 6.586 Å), and is 7.6 Å thick, with its lowest 52% of atoms held and Si outermost. In rev-vdW-DF2 it had the lowest surface energy of 24 endings of 6 low-index faces that aren't polar, each in its smallest cell, at chemical potentials midway between those of the film's equilibria with its two neighbouring solids. In rev-vdW-DF2's tests of this slab with Cl, CO and an adatom, a finer k-mesh than the energies' moved an energy of adsorption by up to 0.009 eV (0.6%), a wider cell (where the site was the same) by 0.01 eV (0.7%), and more held layers by 0.06 eV (3.8%), where the percentages are of those energies' mean size.", "method": "Plane-wave PAW DFT in our DFT code. rev-vdW-DF2 made the structures and vibrations, from starts that learned potentials proposed, and r²SCAN+rVV10, optB88-vdW and RPBE are single points on those structures. optB88-vdW is close kin to rev-vdW-DF2, so their agreement shows little, and RPBE has no dispersion, so it binds large fragments too weakly. A star marks what is adsorbed. Each fragment is alone in its cell on a clean face, where a film that grows is crowded and rough. Energies are electronic, with no zero-point energy unless they say so. The slab is Ta27Si60, with its lowest 45 atoms held, in a cell of 1.53 nm² by 22.5 Å, with a dipole correction. Its k-mesh is 2×2 shifted for structures and 3×3 shifted for energies, which are extrapolated from a Gaussian smearing of 0.2 eV. Each energy had a search for lower electronic states. rev-vdW-DF2's also tested for a magnet, and the other methods have spin only where it found one. Wavenumbers are with the slab held still, so by the reduced mass the stretch of a bond to one of its atoms is too low, by up to about half where that atom is much the lighter. Reactants and products are each at their lowest found, and apart, from runs that aren't among those timed here. Atoms count as bonded within 1.22 times the sum of their covalent radii plus 0.1 Å, and hollows of different stacking aren't told apart.", "search": "The learned potential PET-MAD began 18 scans and 40 guesses with the bonds half made, and refined the lowest, which it also tried at 24 other places. Another learned potential climbed from 32 copies of the lowest tops. DFT tried 4 of the lowest paths, and a lower one may exist. Moves between sites and conformers are taken to be faster than the step. One calculator jumped between all these structures, which is the likely cause of any warning on its trajectory's energy.", "known_errors": ["Against 15 barriers of small molecules on Ru, Rh, Ir and NiAl, derived from measurements (three are those of functionals that match molecular beams, one of them RPBE), the mean absolute error was 0.41 eV (46% of the mean size) in rev-vdW-DF2, 0.50 (55%) in r²SCAN+rVV10, 0.35 (39%) in optB88-vdW and 0.16 (18%) in RPBE. On average rev-vdW-DF2 put the 7 from the gas 0.56 eV (77%) too low, the 5 splittings on the surface 0.29 eV (31%) too low and the 3 recombinations 0.28 eV (22%) too high. In rev-vdW-DF2, 29 differences between them of over 0.2 eV (0.87 on average) were 58% off, and 86% had the right sign. So rev-vdW-DF2 missed our pass mark (0.2 eV and 25%, with differences under 50% off and 85% right in sign). RPBE met it. Trends between faces are barely tested. No measured case had a halogen, a precursor or a large ligand, or was on Mo or a silicide.", "A random 162 steps were searched again on PET-MAD alone, about three times as hard and from another seed. In rev-vdW-DF2 its top was over 0.1 eV lower (about 14% of a typical barrier) in 24, and that much higher in 11. Only 10 of the lower ones were converged saddles that lead to the products, and those were at most 0.5 eV lower.", "As a test of the program alone, VASP made r²SCAN+rVV10 single points on the same structures for 1099 steps of smaller fragments without spin. Its barriers differed from our DFT code's by a mean 0.004 eV (0.6% of their mean size), and by at most 0.03."], "outcome": "The top is a saddle that was converged on DFT's forces, with a negative curvature along its mode. DFT relaxations from its two sides gave the structures before and after it. Those could stop at 0.05 eV/Å, so either may be a shelf and no true minimum.", "top_above_the_reactants_eV": {"rev-vdW-DF2": 0.13, "r²SCAN+rVV10": 0.17, "optB88-vdW": 0.21, "RPBE": 0.22, "range": "0.09 eV, 49% of their mean size (0.08 eV without RPBE)"}, "reaction_energy_eV": {"rev-vdW-DF2": -0.31, "r²SCAN+rVV10": -0.49, "optB88-vdW": -0.23, "RPBE": -0.28, "range": "0.26 eV, 79% of their mean size (0.26 eV without RPBE)", "signs": "agree"}, "rates": {"about": "By transition-state theory, at kT/h over the highest in free energy of the top and the two sides, with no tunnelling, diffusion or count of equivalent paths. Where two fragments meet, a constant is per site, and is to be multiplied by both coverages. The adsorbate's atoms vibrate harmonically on a rigid slab, with imaginary modes and those under 50 cm⁻¹ raised to that, which understates the entropy of what is loosely bound.", "°C": [200, 300, 400], "forward": {"rev-vdW-DF2_zero_point_change_to_the_top_eV": -0.09, "rev-vdW-DF2_prefactor_over_the_top_at_300_°C_per_s": "4.1e+11", "log10_rate_constant_per_s": {"rev-vdW-DF2": [11.3, 11.3, 11.3], "r²SCAN+rVV10": [10.8, 10.9, 11.0], "optB88-vdW": [10.4, 10.6, 10.7], "RPBE": [10.3, 10.5, 10.7], "range": [1.0, 0.8, 0.6], "range_without_RPBE": [0.9, 0.7, 0.6]}}, "backward": {"rev-vdW-DF2_zero_point_change_to_the_top_eV": -0.11, "rev-vdW-DF2_prefactor_over_the_top_at_300_°C_per_s": "4.0e+12", "log10_rate_constant_per_s": {"rev-vdW-DF2": [9.1, 9.7, 10.2], "r²SCAN+rVV10": [6.7, 7.7, 8.5], "optB88-vdW": [9.1, 9.7, 10.1], "RPBE": [8.5, 9.2, 9.7], "range": [2.4, 2.0, 1.7], "range_without_RPBE": [2.4, 2.0, 1.7]}}}, "in_rev-vdW-DF2": {"apart": {"H2O*": "O to 1 Ta", "O*": "O to 1 Si and 2 Ta", "OH*": "O to 1 Si and 1 Ta"}, "along_the_path": {"before": {"eV_against_the_top_on_the_structures_mesh": -0.12, "parting_O1–H2_Å": 1.01, "forming_H2–O4_Å": 1.71, "bonded": "O to 1 Ta; O to 1 Si and 1 Ta"}, "top": {"eV_against_the_top_on_the_structures_mesh": 0.0, "parting_O1–H2_Å": 1.19, "forming_H2–O4_Å": 1.25, "bonded": "O to 1 Si and 1 Ta (×2)"}, "after": {"eV_against_the_top_on_the_structures_mesh": -0.25, "parting_O1–H2_Å": 1.73, "forming_H2–O4_Å": 1.0, "bonded": "O to 1 Si and 1 Ta (×2)"}}, "at_the_top": {"bonds_to_the_slab_Å": {"O1–Si(s)": [2.28], "O1–Ta(s)": [2.31], "O4–Si(s)": [1.7], "O4–Ta(s)": [2.16]}, "own_bonds_Å": {"O1–H2": 1.19, "O1–H3": 0.97, "H2–O4": 1.25}, "bader_charge_e": -1.46, "bader_charges_e": {"O1": -1.24, "H2": 0.62, "H3": 0.58, "O4": -1.42}, "work_function_eV": {"clean": 4.94, "with_it": 4.66}, "d_band_centre_of_the_bonded_atoms_when_clean_eV": 0.62, "largest_move_of_a_slab_atom_Å": 0.23, "wavenumbers_cm-1": "617i 175 228 339 409 442 524 717 748 1250 1517 3665", "structure_Å": "O1 0.00 0.00 0.91; H2 0.38 -1.11 1.09; H3 0.02 0.58 1.70; O4 0.77 -2.29 0.93; Ta(s) 0.72 0.83 -1.12; Si(s) -1.88 -0.24 -0.37; Ta(s) 2.11 -2.04 -0.75; Si(s) -0.28 -3.25 -0.01"}}, "notes_on_the_results": {"doubts": ["O* moves an atom of the slab by 0.77 Å, so it doesn't simply lie on the face as that was cut."]}, "run_times": ["a search for a fragment's poses with the learned potential PET-MAD (90 atoms): 179 s on 16 vCPUs (AMD EPYC).", "a search for a step's saddles with the learned potential PET-MAD (91 atoms): 1,090 s on 16 vCPUs (AMD EPYC).", "rev-vdW-DF2 search for a saddle and its ends in our DFT code, with the learned potential PET-MAD choosing the steps, 2 runs (91 atoms): 836 to 1,152 s each on 16 vCPUs (AMD EPYC, Intel Xeon).", "rev-vdW-DF2 relaxation of a slab in our DFT code (87 atoms): 36 s on 16 vCPUs (AMD EPYC).", "rev-vdW-DF2 single point on a slab in our DFT code, with a search for lower electronic states, 3 runs (87 to 91 atoms): 24 to 479 s each on 16 vCPUs (AMD EPYC, Intel Xeon).", "r²SCAN+rVV10 single point on a slab in our DFT code, with a search for lower electronic states, 2 runs (87 to 91 atoms): 109 to 543 s each on 16 vCPUs (AMD EPYC, Intel Xeon).", "optB88-vdW single point on a slab in our DFT code, with a search for lower electronic states, 2 runs (87 to 91 atoms): 45 to 93 s each on 16 vCPUs (AMD EPYC).", "RPBE single point on a slab in our DFT code, with a search for lower electronic states, 2 runs (87 to 91 atoms): 39 to 61 s each on 16 vCPUs (AMD EPYC).", "searches for saddles and their ends with a learned potential, and not DFT (91 atoms): 19 s on one shared H100.", "rev-vdW-DF2 force constants of an adsorbate by finite differences in our DFT code (91 atoms): 571 s on 16 vCPUs (Intel Xeon)."]}